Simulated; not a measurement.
{"formula": "RbKF3", "space_group": "Imma", "property": "refractive index and optical absorption", "method": {"name": "r²SCAN by independent particles, moved to HSE06's gap, without excitons, local fields, phonons or spin–orbit coupling", "program": "dft", "known_error": "We have no test on magnets, and in our tests on 54 other crystals with direct gaps over 1.2 eV, it missed the refractive index measured below the gap by 3% on average."}, "notes": ["The onsets share the error of HSE06's gap. We have no test on such magnets, and in our tests on 44 magnetic insulators of 3d metals HSE06 missed the measured gap by 0.7 eV on average.", "Coordinates of k are in the reciprocal axes of the conventional cell.", "The remaining notes are on the crystal's structure and ground state.", "Where the moments lie on non-metals, the gap in r²SCAN can be far narrower than a hybrid functional's.", "r²SCAN can choose the wrong magnetic order, or give one to a crystal that really has none."], "caution": "Some of these results are doubtful; see the notes after them.", "values": {"refractive_index_at_long_wavelengths": 1.42, "electronic_permittivity": 2.0, "refractive_index_at_589_nm": 1.43, "refractive_index_at_589_nm_by_polarisation": {"along a": 1.35, "along b": 1.36, "along c": 1.58}, "birefringence_at_long_wavelengths": 0.197, "birefringence_at_589_nm": 0.232, "abbe_number": 27, "onset_of_direct_absorption_at_1_per_μm_eV": 4.3, "onset_above_band_gap_eV": 1.53, "onset_of_direct_absorption_at_10_per_μm_eV": 5.16, "direct_absorption_at_589_nm_per_μm": 0, "efficiency_of_an_ideal_solar_cell_0.5_μm_thick_by_direct_absorption_percent": 1.3}, "structure": {"cell": {"a": 5.374, "b": 10.407, "c": 7.65}, "sites": [["Rb", "4a", 0, 0, 0], ["K", "4e", 0, 0.25, 0.4263], ["F", "4e", 0, 0.25, 0.0925], ["F", "8h", 0, 0.0246, 0.6234]], "relaxed_in": "r²SCAN", "starting_structure": "a calculated one from the Alexandria database"}, "ground_state": {"method": "r²SCAN", "program": "dft", "energy_above_hull_meV_per_atom": 35, "magnetic_order": "ferromagnetic", "kind_of_order_is_decided_in_this_method": false}, "notes_on_the_results": {"notes": ["Every transition is moved up by 1.81 eV, which makes the least direct gap 2.78 eV, as in HSE06. That is also its band gap, to within 0.02 eV.", "The transition across r²SCAN's least direct gap, at a point near k = (0, 0, 0.63), is forbidden or nearly so: its Kane energy 2|p|²/m is under 0.01 eV. The first transition at that point whose mean Kane energy is 1 eV or more lies 2.57 eV higher.", "Direct absorption that is under 1 per μm, but can still matter in a thick piece, begins at the least direct gap of 2.78 eV.", "Some polarisation reaches 1 per μm at 4.28 eV, and each has done so by 5.19 eV. But they don't all reach it at once until 5.35 eV. By axis, it is first reached at 4.28 eV along a, 5.19 eV along b and 4.31 eV along c.", "Up to 10 eV, the mean ε₂, smoothed by 0.1 eV, has a peak of 4.0 at 5.4 eV.", "Sunlight (AM1.5G) offers 3.3 mA/cm² above the band gap of 2.77 eV, of which a film 500 nm thick on a mirror, with no reflection at its front, absorbs 0.6. With only the radiative loss of a perfect absorber with that gap, a film's efficiency would be 1.3%. That is as uncertain as the absorption near the edge.", "The shift exceeds the gap that it corrects, so the strength of the absorption near the edge is uncertain. Where that absorption is strong, the index is uncertain too, even at long wavelengths. In a magnet one shift for all transitions is crude, and those within an ion's own shell, which colour many such crystals, are missing.", "The remaining notes are on the crystal's structure and ground state.", "The magnetic order is undecided, since the lowest states are too close to rank with confidence.", "The gap depends on the order: in r²SCAN and on the same k-points, another state, with opposed spins and no net moment, has a gap that is 0.06 eV wider."]}, "run_times": {"this_property": ["HSE06 single point with band energies (10 atoms, 45 k-points, bands at 7 k-points, spin-polarised): 29 s on 16 vCPUs (Intel Xeon).", "r²SCAN single point with independent-particle optics (10 atoms, 192 k-points, 96-point k-mesh for the optics, 81 bands, k·p interpolation between the k-points, spin-polarised): 82 s on 4 vCPUs (Intel Xeon).", "r²SCAN single point with independent-particle optics (10 atoms, 192 k-points, 1 k-point for the optics, 15 empty bands, spin-polarised): 69 s on 4 vCPUs (Intel Xeon).", "Together these used 18 vCPU-minutes."]}}